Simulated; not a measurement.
{"formula": "Mn(BF4)2", "space_group": "Pnma", "property": "orbital make-up of the electronic states", "method": {"name": "r²SCAN+U (U = 1.7 eV on Mn), with Löwdin's projections of the states", "program": "our DFT code", "known_error": "In our tests on eleven compounds of Cr to Ni, VASP's U, which acts on other orbitals than our DFT code's, gave the d states 1 to 9 points more of the valence edge, in one made the lowest empty state another band's, and moved the d states' centre up by up to 0.4 eV and the anion's p down by up to 0.6 in the five where those were compared, while another choice of orbitals often changes a share by 10 to 60% of itself."}, "notes": ["Our DFT code projects the states on free atoms' orbitals, made orthogonal by Löwdin's method, and our own script averages over energy, so counts and shares are approximate.", "A shell's centre is the mean energy of the middle 80% of its filled states, over all its element's atoms, and its marks are the means around their 10% and 90% points. Its count includes its share of the bonds, so a formally empty shell has one too.", "What a shell has below the lowest energy that is counted, as in the 2s bands of N, O and F, is left out, so its count can be short.", "Energies are from the valence-band top, and states are counted down to −12 eV. A shell may have gaps between its marks, so its centre is a mean and needn't be a level. Weight in a distant band can pull a mark far out, and the centre too.", "The U lowers the filled states of the shell that it acts on and raises the empty ones, so these figures depend on its size.", "The shares of the highest filled and the lowest empty state are means over any states that are degenerate with them. Those within 0.3 eV can differ, since a flatter band nearby can outweigh that state.", "The rest of the states lies in shells that aren't named, such as most elements' outer s, or in no orbital, as between the atoms. Most metals' empty p shells aren't projected on, so their neighbours' counts and shares take in part of that weight.", "The remaining notes are on the crystal's structure and ground state.", "In our tests on five chlorides and bromides, the gap in r²SCAN with a U was up to 1.5 eV too narrow. We have tested no fluoride, whose gap may be several eV too narrow.", "r²SCAN+U can choose the wrong magnetic order, or give one to a crystal that really has none."], "caution": "The crystal's structure or ground state is in some doubt; see the notes after the results.", "structure": {"cell": {"a": 8.531, "b": 5.458, "c": 10.835}, "sites": [["Mn", "4c", 0.2464, 0.25, 0.1078], ["B", "4c", 0.1495, 0.25, 0.4097], ["B", "4c", 0.5002, 0.25, 0.6563], ["F", "4c", 0.0648, 0.25, 0.9634], ["F", "4c", 0.1118, 0.25, 0.7542], ["F", "4c", 0.2616, 0.25, 0.3154], ["F", "4c", 0.4977, 0.25, 0.1407], ["F", "8d", 0.0971, 0.5409, 0.1672], ["F", "8d", 0.1682, 0.0398, 0.4824]], "relaxed_in": "r²SCAN+U (U = 1.7 eV on Mn)", "starting_structure": "a measured one from the Crystallography Open Database"}, "values": {"filled_shells": {"Mn 3d": {"electrons_per_atom": 5.1, "centre_eV": -0.82, "lower_mark_eV": -4.0, "upper_mark_eV": -0.1}, "B 2p": {"electrons_per_atom": 0.8, "centre_eV": -5.89, "lower_mark_eV": -6.6, "upper_mark_eV": -3.9}, "F 2p": {"electrons_per_atom": 5.6, "centre_eV": -3.58, "lower_mark_eV": -6.8, "upper_mark_eV": -1.7}}, "shares_within_0.3_eV_of_the_valence_band_top_percent": {"Mn 3d": 77, "F 2p": 20, "the rest": 2}, "shares_within_0.3_eV_of_the_conduction_band_bottom_percent": {"Mn 3d": 97, "F 2p": 2, "the rest": 1}, "shares_of_the_highest_filled_state_percent": {"Mn 3d": 75, "F 2p": 22, "B 2p": 1, "the rest": 2}, "shares_of_the_lowest_empty_state_percent": {"Mn 3d": 97, "F 2p": 1, "the rest": 2}}, "ground_state": {"method": "r²SCAN+U", "program": "our DFT code", "energy_above_hull_meV_per_atom": 0, "magnetic_order": "antiferromagnetic", "kind_of_order_is_decided_in_this_method": false}, "notes_on_the_results": {"notes": ["The remaining notes are on the crystal's structure and ground state.", "The magnetic order is undecided, since the lowest states are too close to rank with confidence.", "The gap depends on the order: in r²SCAN+U and on the same k-points, another state, with a net moment of 2.5 μB per formula unit, has a gap that is 0.05 eV narrower."]}, "run_times": {"this_property": ["Our DFT code, r²SCAN+U single point with density of states (44 atoms, 45 k-points, 350-point k-mesh for the density of states, spin-polarised): 3.4 min on 16 vCPUs (AMD EPYC)."]}}